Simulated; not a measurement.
{"formula": "Y2Cu2Zn", "space_group": "Immm", "property": "relaxed structure and formation energy", "method": {"name": "r²SCAN", "program": "dft", "known_error": "On alloys and other crystals with few anions or none in our tests, it missed measured formation enthalpies by 0.05 eV per atom and volumes by 1.5% on average. Its competing phases and elements may have used one too. Put on one zero, their energies agreed within 0.13 meV per atom in nine of ten, but about one magnetic run in fifty ended in another state."}, "notes": ["A learned potential took the relaxation's first steps, and DFT finished it. No distortion of lower symmetry was looked for, except any that an order of spins or orbitals brings, so the crystal may be unstable against one.", "The hull is built from a list of measured and predicted phases of these elements, in the same method. Most of those were relaxed by a learned potential and then loosely by DFT, which in a few left the potential's cell as it was.", "In our tests the cohesive energies of 22 transition metals missed by 0.4 eV per atom on average, and a compound carries its elements' errors in proportion.", "The states at the Fermi level are averaged over about 0.1 eV."], "caution": "Some of these results are doubtful; see the notes after them.", "values": {"formation_energy_eV_per_atom": -0.283, "energy_above_hull_meV_per_atom": 23, "cohesive_energy_eV_per_atom": 3.78, "band_gap_eV": 0.0, "states_at_fermi_level_per_eV_per_atom": 0.65, "unenhanced_sommerfeld_coefficient_mJ_per_K2_per_mol_of_atoms": 1.54, "density_g_per_cm3": 6.29, "volume_Å3_per_atom": 19.54, "magnetic_order": "ferromagnetic", "kind_of_order_is_decided_in_this_method": false, "net_moment_μB_per_formula_unit": 0.37, "dimensions_of_bonding": 3, "is_polar": false, "nearest_neighbours_Å": {"Cu–Cu": 2.52, "Cu–Zn": 2.59, "Y–Cu": 2.9}, "neighbours": {"Y": "6 Cu (2 at 2.90 and 4 at 2.99 Å), 4 Zn (2 at 3.24 and 2 at 3.26 Å) and 5 Y (1 at 3.41 and 4 at 3.56 Å)", "Cu": "2 Cu at 2.52 and 3.00 Å, 2 Zn at 2.59 Å and 6 Y (2 at 2.90 and 4 at 2.99 Å)", "Zn": "4 Cu at 2.59 Å and 8 Y (4 at 3.24 and 4 at 3.26 Å) [icosahedron]"}, "lowest_mixture_of_other_formulas": [{"formula": "YCu", "space_group": "Pnma", "share_of_atoms": 0.4, "formation_energy_eV_per_atom": -0.242, "structure_is_from": "the Materials Project"}, {"formula": "YCu2", "space_group": "Imma", "share_of_atoms": 0.3, "formation_energy_eV_per_atom": -0.244, "structure_is_from": "the Materials Project"}, {"formula": "YZn2", "space_group": "Imma", "share_of_atoms": 0.3, "formation_energy_eV_per_atom": -0.453, "structure_is_by_analogy": true}], "energy_above_that_mixture_meV_per_atom": 23}, "structure": {"cell": {"a": 4.229, "b": 5.519, "c": 8.373}, "sites": [["Y", "4i", 0, 0, 0.2964], ["Cu", "4g", 0, 0.2719, 0], ["Zn", "2b", 0, 0.5, 0.5]], "relaxed_in": "r²SCAN", "before_relaxation": {"source": "a calculated one from the Alexandria database", "space_group": "Immm", "cell": {"a": 4.216, "b": 5.623, "c": 8.439}, "sites": [["Y", "4i", 0, 0, 0.2961], ["Cu", "4g", 0, 0.273, 0], ["Zn", "2b", 0, 0.5, 0.5]]}}, "notes_on_the_results": {"notes": ["The formation energy is relative to hcp Y (ferromagnetic in r²SCAN, unlike the real metal; the moments lower it by about 40 meV per atom), fcc Cu and hcp Zn.", "Learned potentials relaxed some other structures of this formula and put them higher, and DFT didn't calculate them, so one may still be lower. The nearest is in space group P4/mbm, and is estimated to lie about 15 meV per atom higher.", "The relaxed crystal is itself among the listed phases, one from Alexandria.", "The magnetic order is undecided, since the lowest states are too close to rank with confidence. DFT often gives a metal weak moments that the real one lacks, so this one's may not be real."]}, "run_times": {"relaxation_and_ground_state": ["The learned potential PET-MAD, first guess at the structure, which DFT may not use (5 atoms): 15 s on 4 vCPUs (AMD EPYC).", "r²SCAN single point, 11 runs: from 10 s (5 atoms, 384 k-points, light settings) to 82 s (10 atoms, 192 k-points, spin-polarised, light settings) on 4 vCPUs (AMD EPYC), summing to 5.7 min.", "r²SCAN single point, 2 runs (10 atoms, 192 k-points, spin-polarised, light settings): 23 to 24 s each on 16 vCPUs (AMD EPYC).", "r²SCAN relaxation, 2 runs (5 atoms): 10 s (576 k-points, 7 steps) and 25 s (864 k-points, spin-polarised, 6 steps) on 16 vCPUs (AMD EPYC).", "r²SCAN single point with band energies (5 atoms, 864 k-points, bands at 331 k-points, spin-polarised): 22 s on 16 vCPUs (AMD EPYC).", "Together these used 51 vCPU-minutes."]}}